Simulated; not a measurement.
{"material": "amorphous WO₃", "defect": "interstitial Ti", "method": "These results are calculated by density functional theory, in the hybrid HSE06 unless a key names another functional. The film is modelled by 6 periodic cells, with no surface, which were chosen from 7 for a low energy and a wide gap. First the learned potential PET-MAD-S 1.6 quenched them from the melt at about 70 K/ps, with springs to keep hot anions from pairing. r²SCAN then aged each by keeping whichever of over 100 local disturbances lowered it, and r²SCAN+rVV10 relaxed it to zero stress. Plain r²SCAN then relaxed its atoms once more. Each site is a random hollow of a cell. The film only relaxes about the defect, and isn't melted or annealed with it, so an impurity that was there during growth may be bonded otherwise. The search can move the defect by a bond or more, and to another place at each charge. Our plane-wave PAW DFT code relaxed each charge at fixed volume and spin, first in r²SCAN (500 eV) from distorted starts and from the neighbouring charges' structures, and then in HSE06 (450 eV) from the best of those, at Γ. Spin–orbit coupling and zero-point motion are left out. Charged cells have Kumagai and Oba's correction, and vertical levels that of Gake et al., both in our own code, with the film's dielectric constants from perturbation theory in r²SCAN, at Γ in one to three of its cells.", "known_error": "In our tests, mostly on vacancies, H and main-group guests in oxides and nitrides, a site's thermodynamic level in HSE06 moved by 0.05 eV in VASP at the same structures (root mean square), by 0.2 in a cell four times as large, and by 0.2 with 60% more starts, which moved a mean of six sites by 0.1. Most hardly moved, and a few by 1 eV or more. Those starts moved HSE06's vertical levels by 0.4 eV, and formation energies in both HSE06 and r²SCAN by 0.2, apart from two sites in Si₃N₄. Where we compared them, HSE06's gaps of such cells lay from about 1.5 eV under measured ones (SiO₂ and AlN) to about 1 over (Nb₂O₅), so whether a level near an edge is in a real film's gap isn't settled.", "check_against_measurements": "In HSE06, eleven vertical levels in amorphous oxides were 0.9 eV from measured absorption, photoemission and detrapping energies (root mean square), which misses our bar of 0.6, though an absorption also has the attraction that these leave out. The error in a change was 1.2 eV, against 2.1 for predicting none. HSE06's thermodynamic levels in two silicate glasses failed against redox potentials in melts: under 80% of pairs were in order, and changes were worse than predicting none. A melt compensates each charge and these cells don't, and the errors follow the defect's charge, by about 1 eV for each unit.", "definitions": "A level is the Fermi level at which two relaxed charges are equal in energy, whatever barrier lies between them. A vertical level keeps the atoms of its first charge, and has no attraction between electron and hole. Each method's edges are its own highest filled and lowest empty levels of the same cell with nothing added. They can be tail states, and they and the film's own traps can lie on the miscoordinated atoms that a fast quench leaves. U is the level at which a charge gains an electron less that at which it loses one. It is given only at sites where every carrier is on or beside the defect, and the spin on the Ti changes in both steps with no bond between anions made or broken, so its mean needn't be the difference of the mean levels. A carrier counts as spread if under about half of it lies in a sphere of 15 atoms' volume. So small a cell can't hold a shallow, hydrogen-like state. A state with no unpaired electron is spin-restricted. Each method has its own state of each charge, which is the lowest that it found, except that one with a spread carrier has to be 0.7 eV lower to count, and one with a carrier trapped elsewhere 0.5 eV. Charges that weren't tried can be lower, as the film itself can trap further carriers. A bond is any contact within 0.45 Å of the covalent radii's sum that no third atom bridges at over 80°. Formation energies have the Fermi level at the method's own valence edge, and exchange atoms with ω-Ti. They leave out what the glass itself gained, where undoing the defect shows a gain. If the Ti held all the change, its formal valence would be the charge. An atom's spin or share is that in its Voronoi cell.", "charges_tried": ["+4", "+3", "+2", "+1", "0"], "site": "3 of 6", "place_angstrom": [13.11, 12.97, 9.62], "the_host_cells_atoms_by_number_of_bonds_in_r2scan": {"O": {"1": 17, "2": 60, "3": 4}, "W": {"5": 13, "6": 14}}, "structure_before_relaxing_made_from_the_r2scan_host": {"lattice_angstrom": [[13.076, 2.743, 0.456], [2.852, 10.944, 2.184], [0.395, 2.059, 14.539]], "positions_angstrom": {"O1": [8.55, 12.13, 15.22], "O2": [10.51, 5.98, 4.17], "O3": [5.85, 3.83, 6.12], "O4": [2.91, 10.72, 3.11], "O5": [12.76, 9.62, 3.88], "O6": [4.72, 9.64, 12.73], "O7": [7.08, 9.39, 11.33], "O8": [12.87, 6.83, 3.3], "O9": [10.05, 4.89, 6.62], "O10": [13.39, 7.77, 11.85], "O11": [3.62, 7.99, 7.64], "O12": [4.78, 4.95, 12.53], "O13": [14.14, 7.93, 5.31], "O14": [7.73, 2.81, 4.44], "O15": [4.32, 8.75, 2.22], "O16": [5.36, 11.27, 7.78], "O17": [4.28, 4.92, 7.91], "O18": [10.1, 7.51, 7.58], "O19": [7.68, 4.61, 8.01], "O20": [5.98, 8.4, 14.82], "O21": [10.49, 11.22, 4.57], "O22": [10.87, 10.92, 14.27], "O23": [13.02, 7.49, 15.55], "O24": [7.53, 10.27, 8.55], "O25": [6.2, 11.68, 1.29], "O26": [10.71, 8.49, 5.16], "O27": [15.04, 8.64, 7.47], "O28": [14.76, 5.8, 6.96], "O29": [2.77, 11.97, 0.78], "O30": [8.43, 6.86, 5.55], "O31": [8.42, 12.11, 6.99], "O32": [10.35, 10.4, 7.93], "O33": [9.4, 5.57, 13.91], "O34": [11.16, 7.65, 13.64], "O35": [6.84, 6.98, 10.2], "O36": [11.23, 9.99, 1.83], "O37": [4.05, 6.64, 10.38], "O38": [4.61, 10.13, 0.04], "O39": [5.66, 3.57, 2.86], "O40": [11.34, 9.56, 16.38], "O41": [10.44, 7.19, 16.1], "O42": [0.83, 9.67, 4.92], "O43": [7.0, 10.67, 13.68], "O44": [9.21, 9.17, 3.04], "O45": [5.45, 9.0, 9.21], "O46": [8.83, 9.38, 15.59], "O47": [13.3, 12.42, 14.07], "O48": [3.81, 6.3, 5.14], "O49": [15.44, 7.12, 3.03], "O50": [1.76, 12.27, 4.91], "O51": [2.87, 2.23, 1.25], "O52": [5.73, 6.54, 6.66], "O53": [5.84, 4.56, 9.98], "O54": [6.24, 2.3, 8.39], "O55": [7.56, 7.81, 7.87], "O56": [4.88, 6.03, 2.67], "O57": [3.48, 8.89, 4.68], "O58": [11.6, 9.11, 10.33], "O59": [13.94, 6.94, 9.09], "O60": [14.42, 9.64, 10.0], "O61": [1.92, 9.33, 0.82], "O62": [5.92, 7.24, 12.45], "O63": [7.08, 13.35, 13.02], "O64": [12.45, 8.51, 8.16], "O65": [5.74, 9.25, 6.57], "O66": [8.31, 8.07, 13.43], "O67": [9.14, 8.62, 9.79], "O68": [13.09, 9.58, 13.94], "O69": [2.41, 6.97, 3.1], "O70": [7.97, 9.53, 5.87], "O71": [7.37, 4.7, 1.19], "O72": [2.16, 5.14, 13.46], "O73": [14.06, 10.79, 16.21], "O74": [3.77, 3.1, 4.56], "O75": [3.19, 10.45, 9.34], "O76": [5.96, 7.81, 4.36], "O77": [6.43, 11.79, 5.38], "O78": [2.98, 10.42, 6.64], "O79": [14.33, 4.87, 4.31], "O80": [12.19, 6.49, 6.43], "O81": [4.96, 5.92, 14.9], "W82": [13.32, 8.36, 10.1], "W83": [6.05, 2.9, 4.58], "W84": [6.25, 8.97, 13.02], "W85": [6.11, 3.97, 8.11], "W86": [6.86, 12.35, 14.35], "W87": [5.43, 5.96, 11.06], "W88": [10.3, 6.44, 6.01], "W89": [4.3, 7.65, 3.67], "W90": [3.29, 2.5, -0.5], "W91": [7.25, 8.71, 9.65], "W92": [13.79, 7.16, 7.08], "W93": [2.29, 10.52, 4.94], "W94": [5.59, 4.89, 1.45], "W95": [12.93, 7.74, 13.76], "W96": [9.77, 10.81, 15.77], "W97": [3.7, 6.34, 6.94], "W98": [1.13, 5.73, 3.07], "W99": [10.63, 8.91, 8.68], "W100": [15.82, 5.36, 3.66], "W101": [10.87, 9.71, 3.89], "W102": [6.96, 7.74, 6.19], "W103": [11.5, 5.9, 2.62], "W104": [9.32, 7.13, 14.56], "W105": [7.03, 10.77, 6.8], "W106": [12.69, 11.17, 15.01], "W107": [3.22, 10.26, 1.34], "W108": [4.17, 9.89, 8.09], "Ti109": [13.11, 12.97, 9.62]}}, "gap_in_hse06_ev": 3.6, "gap_in_r2scan_ev": 2.44, "levels": [{"charges": "+4/+3", "above_valence_edge_in_hse06_ev": 2.76, "below_conduction_edge_in_hse06_ev": 0.84, "above_valence_edge_in_r2scan_ev": 1.99}, {"charges": "+3/+2", "above_valence_edge_in_hse06_ev": 2.91, "below_conduction_edge_in_hse06_ev": 0.68, "above_valence_edge_in_r2scan_ev": 2.01, "notes_on_hse06": ["Here a carrier lies mainly on the film's atoms beyond the defect's first neighbours at charge +2, in a trap that the film has anyway or that the defect made."]}, {"charges": "+2/+1", "above_valence_edge_in_hse06_ev": 3.22, "below_conduction_edge_in_hse06_ev": 0.37, "above_valence_edge_in_r2scan_ev": 2.36, "notes_on_hse06": ["Here a carrier lies mainly on the film's atoms beyond the defect's first neighbours at charge +2 and +1, in a trap that the film has anyway or that the defect made."]}, {"charges": "+1/0", "above_valence_edge_in_hse06_ev": 3.29, "below_conduction_edge_in_hse06_ev": 0.3, "above_valence_edge_in_r2scan_ev": 2.43, "notes_on_hse06": ["Here a carrier lies mainly on the film's atoms beyond the defect's first neighbours at charge +1 and 0, in a trap that the film has anyway or that the defect made."]}], "vertical_levels": [{"from_charge": "+3", "to_charge": "+4", "above_valence_edge_in_hse06_ev": 1.08, "below_conduction_edge_in_hse06_ev": 2.52}], "states_in_hse06": [{"charge": "+4", "unpaired_electrons": 0, "lowest_of_the_charges_tried_at_fermi_levels": "below 2.76 eV", "formation_energy_in_r2scan_ev": -11.95, "correction_included_in_hse06_ev": 1.47, "bonds_of_the_added_Ti": "O at 1.78, O at 1.82, O at 1.91, O at 1.94, O at 2.15 Å", "unpaired_electrons_tried_in_either_method": [0], "starts": {"HSE06": 2, "r²SCAN": 10}, "largest_force_ev_per_angstrom": 0.021, "relaxed_positions_of_atoms_that_moved_over_0.15_angstrom": {"O1": [8.57, 12.3, 15.04], "O2": [10.34, 5.85, 4.15], "O3": [5.92, 3.69, 6.13], "O4": [2.78, 10.63, 3.18], "O6": [4.86, 9.46, 12.63], "O7": [7.28, 9.39, 11.29], "O8": [12.71, 6.93, 3.3], "O10": [13.53, 7.76, 11.98], "O11": [3.47, 7.89, 7.72], "O12": [4.91, 5.11, 12.6], "O13": [14.11, 7.76, 5.28], "O14": [7.93, 2.53, 4.72], "O15": [4.19, 8.69, 2.32], "O16": [5.39, 11.36, 7.9], "O17": [4.31, 4.75, 7.86], "O25": [6.26, 11.8, 1.19], "O26": [10.52, 8.42, 5.01], "O27": [15.02, 8.39, 7.52], "O28": [14.34, 5.59, 7.09], "O29": [2.92, 12.02, 0.94], "O30": [8.25, 6.72, 5.57], "O31": [8.37, 12.1, 6.83], "O32": [10.25, 10.34, 7.69], "O33": [9.4, 5.57, 13.62], "O34": [11.3, 7.58, 13.64], "O35": [7.0, 7.04, 10.13], "O37": [4.26, 6.74, 10.45], "O38": [4.65, 10.09, 0.2], "O39": [6.18, 3.83, 3.05], "O40": [11.03, 9.53, 16.49], "O41": [10.51, 7.08, 16.01], "O42": [0.79, 9.77, 5.22], "O44": [9.09, 9.48, 2.99], "O45": [5.43, 9.0, 9.37], "O46": [8.51, 9.68, 15.77], "O47": [13.07, 12.47, 13.92], "O48": [3.78, 6.15, 5.23], "O49": [15.2, 6.98, 2.91], "O51": [3.09, 2.13, 1.29], "O52": [5.64, 6.58, 6.82], "O54": [6.33, 2.23, 8.49], "O57": [3.3, 8.76, 4.76], "O58": [11.88, 9.22, 9.92], "O59": [13.47, 7.06, 9.04], "O60": [14.71, 9.42, 10.0], "O62": [6.29, 7.22, 12.45], "O63": [6.87, 13.42, 12.93], "O64": [12.36, 8.65, 7.37], "O65": [5.6, 9.29, 6.76], "O66": [8.55, 8.23, 13.47], "O67": [9.36, 8.61, 9.68], "O69": [2.37, 6.8, 3.13], "O70": [7.77, 9.5, 5.79], "O71": [7.51, 4.68, 1.05], "O72": [2.3, 5.25, 13.61], "O74": [3.93, 3.14, 4.14], "O75": [3.29, 10.74, 9.01], "O76": [5.81, 7.8, 4.51], "O77": [6.16, 11.68, 5.48], "O78": [3.21, 10.64, 6.61], "O79": [14.33, 4.91, 4.49], "O80": [12.04, 6.38, 6.25], "O81": [5.1, 5.93, 15.11], "W82": [13.45, 8.34, 10.27], "W83": [6.3, 2.86, 4.6], "W84": [6.41, 8.96, 13.02], "W87": [5.63, 6.02, 11.08], "W88": [10.14, 6.3, 5.94], "W89": [4.15, 7.6, 3.73], "W90": [3.44, 2.56, -0.5], "W91": [7.56, 8.72, 9.66], "W92": [13.54, 7.26, 6.87], "W94": [5.76, 4.97, 1.5], "W96": [9.61, 10.95, 15.78], "W97": [3.65, 6.16, 6.99], "W98": [0.96, 5.73, 2.84], "W99": [10.78, 8.92, 8.36], "W103": [11.34, 5.93, 2.59], "W104": [9.41, 7.03, 14.43], "W106": [12.54, 11.22, 14.87], "W108": [4.3, 9.5, 8.15], "Ti109": [16.92, 14.98, 8.36]}}, {"charge": "+3", "unpaired_electrons": 1, "carriers": "on or beside the defect", "lowest_of_the_charges_tried_at_fermi_levels": "above 2.76 eV and below 2.91 eV", "formation_energy_in_r2scan_ev": -9.95, "correction_included_in_hse06_ev": 1.08, "bonds_of_the_added_Ti": "O at 1.92, O at 2.00, O at 2.00, O at 2.02, O at 2.18 Å", "atoms_with_most_spin": [{"atom": "Ti109", "spin": 0.89}], "other_minima": [{"uncorrected_energy_over_this_in_hse06_ev": 0.08, "unpaired_electrons": 1, "carriers": "some trapped elsewhere in the film"}, {"uncorrected_energy_over_this_in_hse06_ev": 0.61, "unpaired_electrons": 1}], "unpaired_electrons_tried_in_either_method": [1], "starts": {"HSE06": 3, "r²SCAN": 14}, "largest_force_ev_per_angstrom": 0.043, "relaxed_positions_of_atoms_that_moved_over_0.15_angstrom": {"O1": [8.54, 12.28, 15.11], "O2": [10.37, 5.83, 4.13], "O6": [4.9, 9.45, 12.63], "O7": [7.32, 9.37, 11.31], "O8": [12.71, 6.93, 3.24], "O9": [9.96, 4.72, 6.56], "O10": [13.53, 7.81, 11.94], "O12": [4.92, 5.09, 12.61], "O13": [14.1, 7.79, 5.21], "O14": [7.84, 2.5, 4.73], "O18": [10.1, 7.36, 7.5], "O20": [6.13, 8.4, 14.82], "O22": [10.71, 10.83, 14.3], "O25": [6.22, 11.8, 1.17], "O26": [10.59, 8.39, 5.04], "O27": [15.05, 8.47, 7.45], "O28": [14.47, 5.7, 7.02], "O29": [2.93, 12.03, 0.88], "O31": [8.27, 12.12, 6.92], "O32": [10.22, 10.27, 7.63], "O33": [9.4, 5.53, 13.62], "O34": [11.29, 7.55, 13.6], "O35": [6.99, 7.03, 10.13], "O37": [4.25, 6.75, 10.48], "O39": [6.12, 3.8, 3.04], "O40": [11.02, 9.49, 16.46], "O41": [10.52, 7.05, 15.98], "O42": [0.8, 9.73, 5.13], "O44": [9.1, 9.4, 3.04], "O45": [5.44, 9.0, 9.39], "O46": [8.47, 9.64, 15.83], "O47": [12.99, 12.46, 13.9], "O49": [15.23, 7.04, 2.87], "O51": [3.03, 2.15, 1.25], "O57": [3.35, 8.8, 4.71], "O58": [11.87, 9.24, 9.87], "O59": [13.55, 7.1, 9.03], "O60": [14.71, 9.5, 9.97], "O62": [6.31, 7.19, 12.46], "O63": [6.94, 13.4, 12.93], "O64": [12.35, 8.6, 7.34], "O65": [5.61, 9.26, 6.74], "O66": [8.56, 8.22, 13.5], "O67": [9.37, 8.58, 9.67], "O70": [7.75, 9.52, 5.82], "O71": [7.49, 4.63, 1.04], "O72": [2.28, 5.26, 13.55], "O73": [14.01, 10.91, 16.07], "O74": [3.87, 3.17, 4.18], "O75": [3.25, 10.72, 9.05], "O77": [6.18, 11.71, 5.44], "O78": [3.11, 10.62, 6.61], "O80": [12.12, 6.25, 6.26], "O81": [5.08, 5.93, 15.1], "W82": [13.47, 8.4, 10.24], "W83": [6.21, 2.85, 4.62], "W84": [6.44, 8.94, 13.02], "W87": [5.63, 6.02, 11.08], "W88": [10.23, 6.25, 5.95], "W91": [7.57, 8.72, 9.66], "W92": [13.65, 7.29, 6.83], "W94": [5.74, 4.94, 1.5], "W96": [9.59, 10.9, 15.83], "W98": [1.0, 5.78, 2.79], "W99": [10.78, 8.87, 8.33], "W100": [15.75, 5.39, 3.51], "W104": [9.41, 7.0, 14.45], "W106": [12.49, 11.2, 14.86], "W108": [4.32, 9.57, 8.19], "Ti109": [16.66, 15.06, 8.35]}}, {"charge": "+2", "unpaired_electrons": 2, "carriers": "some trapped elsewhere in the film", "lowest_of_the_charges_tried_at_fermi_levels": "above 2.91 eV and below 3.22 eV", "formation_energy_in_r2scan_ev": -7.94, "correction_included_in_hse06_ev": 0.72, "bonds_of_the_added_Ti": "O at 1.87, O at 2.02, O at 2.04, O at 2.12, O at 2.27, O at 2.35 Å", "atoms_with_most_spin": [{"atom": "Ti109", "spin": 0.9}, {"atom": "W99", "spin": 0.52, "from_the_added_atom_angstrom": 5.9, "bonds": "O at 1.67, O at 1.92, O at 1.94, O at 1.95, O at 1.98 Å"}, {"atom": "W92", "spin": 0.12, "from_the_added_atom_angstrom": 3.1, "bonds": "O at 1.77, O at 1.83, O at 1.84, O at 1.96, O at 1.99, O at 2.20 Å"}], "other_minima": [{"uncorrected_energy_over_this_in_hse06_ev": 0.17, "unpaired_electrons": 2}], "unpaired_electrons_tried_in_either_method": [0, 2], "starts": {"HSE06": 4, "r²SCAN": 16}, "largest_force_ev_per_angstrom": 0.021, "relaxed_positions_of_atoms_that_moved_over_0.15_angstrom": {"O2": [10.38, 5.85, 4.13], "O6": [4.88, 9.48, 12.66], "O7": [7.28, 9.38, 11.32], "O8": [12.7, 6.92, 3.22], "O9": [9.95, 4.64, 6.53], "O10": [13.55, 7.82, 11.95], "O12": [4.91, 5.08, 12.61], "O13": [14.1, 7.78, 5.19], "O14": [7.81, 2.52, 4.73], "O18": [10.16, 7.21, 7.54], "O20": [6.13, 8.39, 14.82], "O21": [10.5, 11.11, 4.71], "O22": [10.67, 10.86, 14.33], "O25": [6.19, 11.8, 1.19], "O26": [10.63, 8.35, 5.09], "O27": [15.1, 8.43, 7.42], "O28": [14.52, 5.67, 7.03], "O29": [2.92, 12.02, 0.85], "O31": [8.25, 12.13, 6.95], "O32": [10.23, 10.25, 7.59], "O33": [9.4, 5.51, 13.62], "O34": [11.27, 7.54, 13.59], "O37": [4.22, 6.74, 10.49], "O39": [6.08, 3.79, 3.04], "O40": [11.02, 9.49, 16.42], "O41": [10.5, 7.04, 15.98], "O42": [0.78, 9.71, 5.1], "O44": [9.1, 9.32, 3.1], "O45": [5.39, 9.03, 9.38], "O46": [8.45, 9.59, 15.87], "O47": [12.95, 12.46, 13.95], "O49": [15.24, 7.06, 2.86], "O58": [11.9, 9.19, 9.88], "O59": [13.61, 7.09, 9.02], "O60": [14.71, 9.52, 9.96], "O62": [6.27, 7.2, 12.47], "O64": [12.35, 8.48, 7.3], "O65": [5.6, 9.27, 6.73], "O66": [8.55, 8.21, 13.51], "O67": [9.32, 8.56, 9.66], "O70": [7.75, 9.54, 5.83], "O71": [7.47, 4.6, 1.04], "O72": [2.27, 5.28, 13.55], "O73": [13.99, 10.9, 16.09], "O74": [3.84, 3.19, 4.21], "O75": [3.21, 10.75, 9.03], "O77": [6.19, 11.74, 5.43], "O78": [3.08, 10.62, 6.58], "O80": [12.21, 6.02, 6.23], "O81": [5.06, 5.93, 15.1], "W82": [13.49, 8.39, 10.22], "W84": [6.44, 8.96, 13.01], "W87": [5.61, 6.03, 11.08], "W88": [10.25, 6.19, 6.01], "W91": [7.54, 8.73, 9.65], "W92": [13.64, 7.27, 6.83], "W94": [5.73, 4.94, 1.49], "W96": [9.57, 10.84, 15.88], "W98": [1.01, 5.78, 2.81], "W99": [10.76, 8.85, 8.33], "W100": [15.74, 5.4, 3.52], "W104": [9.4, 6.98, 14.45], "W106": [12.45, 11.19, 14.9], "W108": [4.29, 9.63, 8.17], "Ti109": [16.56, 15.16, 8.35]}}, {"charge": "+1", "unpaired_electrons": 3, "carriers": "some trapped elsewhere in the film", "lowest_of_the_charges_tried_at_fermi_levels": "above 3.22 eV and below 3.29 eV", "formation_energy_in_r2scan_ev": -5.58, "correction_included_in_hse06_ev": 0.43, "bonds_of_the_added_Ti": "O at 1.87, O at 2.02, O at 2.05, O at 2.12, O at 2.25, O at 2.30 Å", "atoms_with_most_spin": [{"atom": "Ti109", "spin": 0.89}, {"atom": "W92", "spin": 0.63, "from_the_added_atom_angstrom": 3.1, "bonds": "O at 1.84, O at 1.84, O at 1.88, O at 1.92, O at 2.10, O at 2.17 Å"}, {"atom": "W99", "spin": 0.57, "from_the_added_atom_angstrom": 5.9, "bonds": "O at 1.67, O at 1.92, O at 1.93, O at 1.96, O at 1.99 Å"}, {"atom": "W98", "spin": 0.11, "from_the_added_atom_angstrom": 5.1, "bonds": "O at 1.80, O at 1.83, O at 1.87, O at 1.92, O at 1.93, O at 2.13 Å"}], "other_minima": [{"uncorrected_energy_over_this_in_hse06_ev": 0.11, "unpaired_electrons": 1}, {"uncorrected_energy_over_this_in_hse06_ev": 0.27, "unpaired_electrons": 3}, {"uncorrected_energy_over_this_in_hse06_ev": 0.32, "unpaired_electrons": 1}], "unpaired_electrons_tried_in_either_method": [1, 3], "starts": {"HSE06": 5, "r²SCAN": 21}, "largest_force_ev_per_angstrom": 0.028, "relaxed_positions_of_atoms_that_moved_over_0.15_angstrom": {"O2": [10.35, 5.86, 4.12], "O6": [4.87, 9.49, 12.64], "O7": [7.27, 9.36, 11.31], "O8": [12.71, 6.87, 3.26], "O9": [9.92, 4.6, 6.51], "O10": [13.54, 7.78, 11.97], "O12": [4.92, 5.07, 12.59], "O13": [14.12, 7.81, 5.17], "O14": [7.81, 2.5, 4.7], "O18": [10.15, 7.2, 7.54], "O21": [10.47, 11.12, 4.71], "O25": [6.2, 11.79, 1.18], "O26": [10.62, 8.36, 5.09], "O27": [15.12, 8.42, 7.46], "O28": [14.54, 5.65, 7.02], "O29": [2.93, 12.01, 0.88], "O31": [8.24, 12.12, 6.94], "O32": [10.23, 10.25, 7.6], "O33": [9.4, 5.5, 13.67], "O34": [11.26, 7.54, 13.6], "O37": [4.21, 6.7, 10.45], "O39": [6.06, 3.77, 3.02], "O40": [11.07, 9.52, 16.45], "O41": [10.47, 7.07, 15.98], "O42": [0.77, 9.7, 5.11], "O44": [9.09, 9.33, 3.07], "O45": [5.38, 9.04, 9.39], "O46": [8.54, 9.6, 15.77], "O47": [13.1, 12.45, 14.02], "O49": [15.24, 7.05, 2.83], "O51": [3.04, 2.15, 1.24], "O57": [3.35, 8.83, 4.72], "O58": [11.87, 9.16, 9.9], "O59": [13.56, 7.02, 9.07], "O60": [14.68, 9.48, 9.98], "O62": [6.23, 7.2, 12.46], "O64": [12.37, 8.5, 7.32], "O65": [5.58, 9.27, 6.74], "O66": [8.52, 8.18, 13.47], "O67": [9.31, 8.55, 9.66], "O70": [7.73, 9.53, 5.83], "O71": [7.47, 4.63, 1.05], "O72": [2.28, 5.28, 13.56], "O74": [3.83, 3.18, 4.21], "O75": [3.2, 10.76, 9.03], "O77": [6.19, 11.73, 5.42], "O78": [3.06, 10.63, 6.59], "O80": [12.19, 5.95, 6.24], "O81": [5.06, 5.94, 15.07], "W82": [13.46, 8.35, 10.25], "W84": [6.43, 8.96, 12.99], "W87": [5.61, 6.02, 11.06], "W88": [10.32, 6.15, 6.03], "W91": [7.54, 8.73, 9.62], "W92": [13.68, 7.27, 6.92], "W94": [5.73, 4.95, 1.48], "W96": [9.62, 10.89, 15.83], "W99": [10.76, 8.84, 8.32], "W100": [15.74, 5.41, 3.5], "W104": [9.39, 7.0, 14.45], "W105": [6.89, 10.81, 6.79], "W108": [4.28, 9.63, 8.18], "Ti109": [16.55, 15.17, 8.34]}}, {"charge": "0", "unpaired_electrons": 4, "carriers": "some trapped elsewhere in the film", "lowest_of_the_charges_tried_at_fermi_levels": "above 3.29 eV", "formation_energy_in_r2scan_ev": -3.15, "bonds_of_the_added_Ti": "O at 1.87, O at 2.01, O at 2.06, O at 2.11, O at 2.23, O at 2.32 Å", "atoms_with_most_spin": [{"atom": "Ti109", "spin": 0.89}, {"atom": "W92", "spin": 0.64, "from_the_added_atom_angstrom": 3.1, "bonds": "O at 1.84, O at 1.84, O at 1.88, O at 1.93, O at 2.10, O at 2.17 Å"}, {"atom": "W99", "spin": 0.58, "from_the_added_atom_angstrom": 5.9, "bonds": "O at 1.67, O at 1.92, O at 1.94, O at 1.96, O at 1.99 Å"}, {"atom": "W90", "spin": 0.55, "from_the_added_atom_angstrom": 6.9, "bonds": "O at 1.72, O at 1.86, O at 1.92, O at 1.93, O at 2.04 Å"}], "other_minima": [{"uncorrected_energy_over_this_in_hse06_ev": 0.04, "unpaired_electrons": 2}, {"uncorrected_energy_over_this_in_hse06_ev": 0.09, "unpaired_electrons": 2}, {"uncorrected_energy_over_this_in_hse06_ev": 0.42, "unpaired_electrons": 2}, {"uncorrected_energy_over_this_in_hse06_ev": 0.54, "unpaired_electrons": 0}], "unpaired_electrons_tried_in_either_method": [0, 2, 4], "starts": {"HSE06": 8, "r²SCAN": 26}, "largest_force_ev_per_angstrom": 0.052, "relaxed_positions_of_atoms_that_moved_over_0.15_angstrom": {"O1": [8.58, 12.25, 15.08], "O2": [10.34, 5.85, 4.12], "O4": [2.74, 10.63, 3.13], "O6": [4.85, 9.58, 12.64], "O7": [7.28, 9.43, 11.33], "O8": [12.71, 6.85, 3.27], "O9": [9.95, 4.59, 6.5], "O10": [13.53, 7.77, 11.96], "O12": [4.96, 5.03, 12.55], "O13": [14.12, 7.81, 5.17], "O14": [7.77, 2.5, 4.73], "O18": [10.16, 7.18, 7.55], "O21": [10.47, 11.11, 4.68], "O25": [6.3, 11.78, 1.15], "O26": [10.61, 8.35, 5.07], "O27": [15.12, 8.44, 7.45], "O28": [14.55, 5.65, 7.01], "O29": [2.92, 12.01, 0.89], "O30": [8.35, 6.74, 5.59], "O31": [8.24, 12.12, 6.98], "O32": [10.23, 10.24, 7.6], "O33": [9.42, 5.52, 13.64], "O34": [11.27, 7.56, 13.6], "O35": [6.98, 7.04, 10.15], "O37": [4.18, 6.7, 10.49], "O39": [6.11, 3.82, 3.03], "O40": [11.09, 9.53, 16.46], "O41": [10.45, 7.09, 15.98], "O42": [0.77, 9.69, 5.16], "O44": [9.09, 9.33, 3.04], "O45": [5.38, 9.02, 9.42], "O46": [8.56, 9.58, 15.75], "O47": [13.11, 12.45, 14.0], "O49": [15.23, 7.05, 2.83], "O51": [2.89, 2.03, 1.25], "O57": [3.35, 8.83, 4.72], "O58": [11.87, 9.15, 9.9], "O59": [13.56, 7.01, 9.07], "O60": [14.68, 9.48, 9.98], "O62": [6.18, 7.28, 12.43], "O63": [6.89, 13.39, 12.92], "O64": [12.37, 8.49, 7.32], "O65": [5.59, 9.26, 6.76], "O66": [8.52, 8.19, 13.45], "O67": [9.33, 8.54, 9.69], "O70": [7.75, 9.52, 5.84], "O71": [7.44, 4.61, 1.0], "O72": [2.27, 5.31, 13.54], "O74": [3.9, 3.15, 4.09], "O75": [3.21, 10.76, 9.04], "O77": [6.2, 11.71, 5.47], "O78": [3.07, 10.63, 6.6], "O80": [12.2, 5.96, 6.23], "O81": [4.99, 5.91, 15.12], "W82": [13.46, 8.34, 10.24], "W84": [6.39, 9.04, 13.02], "W87": [5.58, 6.02, 11.12], "W88": [10.32, 6.14, 6.02], "W90": [3.39, 2.62, -0.51], "W91": [7.55, 8.71, 9.68], "W92": [13.68, 7.27, 6.92], "W96": [9.63, 10.9, 15.79], "W99": [10.75, 8.83, 8.32], "W100": [15.73, 5.37, 3.44], "W104": [9.38, 7.01, 14.44], "W108": [4.29, 9.62, 8.2], "Ti109": [16.58, 15.16, 8.32]}}]}